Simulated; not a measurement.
{"what": "The least recoil energy that knocks HfF off a surface, as in sputtering and in the ion step of plasma atomic layer etching", "surface": "fluorinated monoclinic HfO₂(-111), with 18.3 F per nm²", "kick": "It's given to the group HfF, led by its Hf, along the outward normal. All its atoms get the same velocity, whereas a real collision usually hits one. Of a recoil of the Hf alone, only 90% would be the motion of the group as a whole, so its threshold could be quite different.", "series": "Other records change the material, its ending, the modifier, its coverage, the kicked atoms or the angle.", "method": "Born–Oppenheimer molecular dynamics in plane-wave PAW DFT, with r²SCAN in VASP, a cutoff of 400 eV and no dipole correction. It has Γ alone, Gaussian smearing of 0.08 eV, whose free energy it follows, and the PAW files F, Hf_pv and O.", "search": "The kicked atoms are given one common velocity, and the rest start still, at 0 K. Velocity Verlet moves them on VASP's forces, with no thermostat and a time step that keeps each move under about 0.1 Å. As bonds stretch, the electrons are solved again from spin-polarised starts, and a lower state is taken. A trial near the threshold then goes back to about where that state became the lower. The energy that it still gains is added to the outward motion of the kicked atoms and their ligands. A trial ends once the leading atom has turned back, or has come clear, with whatever it carries, by 2.5 Å more than the covalent radii's sum and at least 4 Å, or by 0.8 Å less once it's over the whole slab and pulled by under 0.2 eV/Å. One that does neither in 1.6 ps or 700 steps, or that nears the slab's next image, counts as not leaving. One that is clear counts as leaving if it has energy to spare. That is its kinetic energy along the normal, less the binding that remains and the numerical drift of the total energy, of which a hot molecule, or one with atoms that weren't kicked, is charged only its rise's share. The binding comes from the slab and the fragment calculated apart, each neutral and as it stands. Kicks are tried until one that takes it off and one that doesn't lie within 6%. That assumes that a stronger kick never does less, which can fail where the atom runs into others or can take them with it. Where that seemed likely, a weaker kick was tried too.", "limits": "This is one site and one direction, and counts only the first flight. What leaves is taken to be neutral, and the electrons stay in their lowest state that was found. Their total spin is free to change, which a real flight may be too quick for, and would then cost more. There are no vibrations, which would spread the threshold, and no spin–orbit coupling, which would lower it for a heavy open-shell atom. It isn't the ion energy at which sputtering begins, since an ion passes on only part of its energy, and that has to be turned outwards.", "check_against_measurements": "Three thresholds in r²SCAN were checked against electron-beam damage. A threshold's largest part is the energy to free an atom, which was checked by 24 elements' cohesive energies, without zero-point or spin–orbit terms. In r²SCAN those are a mean of 0.36 eV (6%) off, and the differences between elements 0.51 eV (25%), of which 94% have the right sign. The three thresholds meet the marks that were set beforehand, and those differences miss theirs, of 20%. Neither check has a surface of this sort, so it's unchecked.", "slab": "Hf₃₆F₄₈O₄₈, over 131 Å². The slab was cut from the bulk crystal, with 3 trilayers, of which the lowest is held. Some of the top layer's O were each exchanged for two F, at places that were sought with the learned potential PET-MAD and ranked in r²SCAN+rVV10. That layer is an oxyfluoride, with about a quarter of the F below the surface. Its back has the same ending, which is held too. A search found a rearranged form of the unmodified surface that r²SCAN+rVV10 puts 1.99 eV a cell lower, which wasn't used. Its lattice is r²SCAN+rVV10's, from our DFT code. Its free atoms were relaxed in r²SCAN in VASP, to a largest force of 0.04 eV/Å.", "threshold_in_r²SCAN": {"eV": 13.5, "between_eV": [13.12, 13.84], "found": "where the spare energy vanishes, by interpolation", "the_Hf_leaves_just_above_it_as": "HfF₃"}, "doubts": ["Some of these results are doubtful; see the notes after them."], "the_kicked_atoms": {"about": "In r²SCAN, before the kick. Bonds are judged by distance, up to 1.25 times the covalent radii's sum, but none is counted between a compound's cations, and only one for an H on a non-metal. Bader's charges scatter by about 0.1 e between like atoms.", "kicked_mass_Da": 197.5, "depth_of_the_Hf_under_the_highest_atom_Å": 1.78, "bonds_to_the_rest_Å": {"Hf–O": [2.01, 2.14, 2.16], "Hf–F": [2.18, 2.2, 2.31, 2.43]}, "bonds_within_the_group_Å": {"Hf–F": [1.88]}, "Bader_charges_e": {"the_kicked_Hf": 2.73, "the_whole_group": 2.09, "mean_of_the_atoms_that_hold_it": {"F": -0.74, "O": -1.28}}, "the_slab's_gap_on_these_k_points_eV": 5.45}, "frozen_removal_energy": {"about": "The energy to take the kicked atoms far away with every atom frozen, theirs and the slab's, as single points on the r²SCAN structure. The slab and the free atoms are each neutral, and each the lowest that a few starting spins led to. The other methods start from r²SCAN's electronic states, and only rVV10 has long-range dispersion. Nothing relaxes, so it's more than a desorption energy.", "eV": {"r²SCAN": 20.27, "r²SCAN+rVV10": 20.67, "PBEsol": 19.78, "RPBE": 17.59, "HSE06": 20.13}, "the_methods": "agree that it costs energy", "spread_eV": 3.08, "spread_%_of_r²SCAN's": 15.2, "moments_in_r²SCAN_μB": {"free HfF": 1, "the slab that is left": 3.0}}, "trials_in_r²SCAN": [{"kick_eV": 10.6, "outcome": "the Hf turned back", "after_fs": 399, "steps_calculated": 141, "highest_rise_of_the_group's_centre_Å": 3.89, "drift_of_the_total_energy_%_of_the_kick": 8.5}, {"kick_eV": 13.12, "outcome": "HfF₃ comes clear, but would fall back", "after_fs": 268, "steps_calculated": 92, "highest_rise_of_the_group's_centre_Å": 5.3, "binding_that_remains_eV": 2.35, "spare_eV": -0.38, "drift_of_the_total_energy_%_of_the_kick": 3.5}, {"kick_eV": 13.84, "outcome": "HfF₃ leaves", "after_fs": 239, "steps_calculated": 83, "highest_rise_of_the_group's_centre_Å": 5.18, "binding_that_remains_eV": 2.26, "spare_eV": 0.41, "drift_of_the_total_energy_%_of_the_kick": 3.0}, {"kick_eV": 13.96, "outcome": "HfF₃ leaves", "after_fs": 251, "steps_calculated": 87, "highest_rise_of_the_group's_centre_Å": 5.42, "binding_that_remains_eV": 2.04, "spare_eV": 0.62, "drift_of_the_total_energy_%_of_the_kick": 3.7}, {"kick_eV": 17.21, "outcome": "HfF₃ leaves", "after_fs": 192, "steps_calculated": 70, "highest_rise_of_the_group's_centre_Å": 5.29, "kinetic_energy_along_the_normal_eV": 6.06, "binding_that_remains_eV": 1.71, "spare_eV": 3.97, "gained_by_changes_of_spin_state_eV": 0.04, "drift_of_the_total_energy_%_of_the_kick": 2.6}, {"kick_eV": 28.68, "outcome": "HfF₃ leaves", "after_fs": 122, "steps_calculated": 63, "highest_rise_of_the_group's_centre_Å": 5.05, "kinetic_energy_along_the_normal_eV": 16.3, "binding_that_remains_eV": 1.88, "spare_eV": 14.08, "drift_of_the_total_energy_%_of_the_kick": 1.3}], "the_slowest_flight_that_left": {"about": "In r²SCAN, after the kick of 13.84 eV. The rise, the kinetic energy and the pull are along the normal, for the centre of mass of the kicked atoms with any ligands that hung on them, less any that have broken away. Their moment is that within the PAW spheres, which hold only part of it.", "columns": ["fs", "rise_Å", "kinetic_energy_eV", "the_cell's_potential_energy_eV", "pull_back_eV_per_Å", "moment_μB"], "rows": [[15.17, 0.55, 12.52, 1.19, 4.06, 0.0], [31.23, 1.08, 10.22, 2.59, 4.11, 0.0], [47.73, 1.58, 8.22, 4.19, 4.2, 0.0], [64.85, 2.03, 6.2, 5.98, 4.59, 0.0], [85.85, 2.5, 4.39, 6.9, 2.37, 0.0], [112.85, 3.04, 3.72, 8.16, 1.55, 0.0], [139.85, 3.53, 3.14, 8.25, -0.36, 0.0], [166.85, 4.0, 3.04, 8.6, 1.23, 0.0], [196.85, 4.51, 3.0, 8.49, 0.2, 0.0], [229.85, 5.04, 2.47, 8.82, -0.77, 0.0]], "hardest_pull_eV_per_Å": 4.63, "at_a_rise_of_Å": 1.96, "as_HfF₃_comes_clear": {"angle_from_the_normal_deg": 13, "kinetic_energy_of_its_sideways_motion_eV": 0.15, "kinetic_energy_of_its_rotation_and_vibration_eV": 0.24, "kinetic_energy_of_the_slab_eV": 2.04, "largest_move_of_an_atom_of_the_slab_Å": 1.53}}, "tests_of_the_method": {"The frozen removal energy in r²SCAN on a shifted 2×2 mesh": {"eV": 20.28, "difference_eV": 0.0, "difference_%": 0.0}}, "structure": {"about": "In Å, with atoms counted from 0.", "cell": [[11.87, 0.0, 0.0], [-4.945, 11.033, 0.0], [0.0, 0.0, 24.8]], "symbols": ["F", "F", "F", "F", "F", "F", "F", "F", "F", "F", "F", "F", "F", "F", "F", "F", "F", "F", "Hf", "Hf", "Hf", "O", "O", "O", "Hf", "Hf", "Hf", "Hf", "Hf", "Hf", "F", "F", "F", "Hf", "Hf", "Hf", "F", "F", "F", "O", "O", "O", "O", "O", "O", "O", "O", "O", "O", "O", "O", "O", "O", "O", "O", "O", "O", "Hf", "Hf", "Hf", "O", "O", "O", "Hf", "Hf", "Hf", "Hf", "Hf", "Hf", "O", "O", "O", "Hf", "Hf", "Hf", "O", "O", "O", "O", "O", "O", "O", "O", "O", "O", "O", "O", "O", "O", "O", "O", "O", "O", "F", "F", "F", "Hf", "Hf", "Hf", "F", "F", "F", "Hf", "Hf", "Hf", "Hf", "Hf", "Hf", "O", "O", "O", "Hf", "Hf", "Hf", "F", "F", "F", "F", "F", "F", "F", "F", "F", "F", "F", "F", "F", "F", "F", "F", "F", "F"], "positions": [[-1.868, 9.308, 2.0], [3.736, 5.632, 2.0], [9.338, 1.95, 2.002], [0.893, 5.012, 2.549], [6.496, 1.331, 2.55], [7.156, 8.689, 2.55], [2.478, 2.904, 2.79], [3.136, 10.257, 2.793], [8.741, 6.584, 2.793], [-0.059, 2.375, 2.91], [6.208, 6.051, 2.912], [0.603, 9.726, 2.913], [7.902, 3.656, 3.112], [2.297, 7.333, 3.113], [-3.308, 11.009, 3.113], [10.588, 0.273, 3.436], [4.982, 3.952, 3.436], [-0.624, 7.63, 3.437], [-1.566, 9.832, 3.786], [9.644, 2.478, 3.787], [4.039, 6.155, 3.787], [4.238, 0.622, 3.831], [-1.368, 4.301, 3.831], [4.898, 7.978, 3.832], [0.721, 3.875, 4.045], [6.986, 7.552, 4.046], [6.326, 0.195, 4.047], [3.796, 2.488, 4.232], [4.457, 9.844, 4.234], [-1.809, 6.166, 4.234], [2.743, 4.551, 4.499], [8.348, 0.873, 4.5], [-2.862, 8.229, 4.502], [1.144, 7.705, 4.713], [6.749, 4.027, 4.713], [0.484, 0.349, 4.714], [1.806, 2.053, 4.871], [8.072, 5.729, 4.874], [2.467, 9.407, 4.875], [5.873, 2.157, 4.941], [0.267, 5.835, 4.941], [6.533, 9.512, 4.942], [-0.677, 2.062, 5.205], [5.588, 5.74, 5.205], [-0.017, 9.419, 5.206], [8.494, 3.226, 5.455], [2.889, 6.904, 5.455], [-2.716, 10.583, 5.456], [4.469, 10.261, 6.17], [3.808, 2.905, 6.169], [-1.797, 6.584, 6.17], [6.596, 0.2, 6.484], [0.991, 3.877, 6.484], [7.257, 7.554, 6.485], [0.873, 7.608, 6.806], [0.213, 0.253, 6.807], [6.478, 3.93, 6.806], [5.502, 1.972, 7.085], [6.162, 9.327, 7.086], [-0.103, 5.65, 7.085], [4.214, 0.418, 7.277], [4.874, 7.773, 7.277], [-1.392, 4.096, 7.277], [0.363, 9.666, 7.291], [5.968, 5.988, 7.291], [-0.297, 2.311, 7.291], [-2.677, 10.824, 7.507], [2.928, 7.146, 7.507], [8.533, 3.468, 7.507], [-1.582, 9.04, 7.524], [9.629, 1.684, 7.524], [4.023, 5.362, 7.523], [8.345, 0.133, 7.71], [2.74, 3.81, 7.71], [-2.865, 7.488, 7.71], [2.419, 9.207, 7.982], [1.759, 1.852, 7.982], [8.024, 5.529, 7.982], [7.246, 1.907, 8.312], [-3.964, 9.262, 8.313], [1.641, 5.584, 8.313], [4.438, 2.87, 8.631], [5.097, 10.225, 8.632], [-1.168, 6.548, 8.632], [0.395, 9.901, 9.341], [-0.265, 2.545, 9.34], [6.0, 6.222, 9.34], [2.647, 0.048, 9.597], [8.912, 3.725, 9.597], [3.307, 7.403, 9.597], [3.025, 10.978, 9.847], [2.365, 3.623, 9.846], [-3.241, 7.301, 9.846], [0.177, 0.048, 9.953], [6.442, 3.725, 9.953], [0.837, 7.403, 9.952], [2.148, 9.115, 10.067], [7.753, 5.437, 10.066], [1.488, 1.76, 10.067], [5.505, 1.213, 10.33], [6.165, 8.568, 10.329], [-0.101, 4.891, 10.329], [4.446, 3.282, 10.566], [5.106, 10.638, 10.567], [-1.159, 6.96, 10.567], [-3.688, 9.247, 10.772], [7.522, 1.892, 10.773], [1.917, 5.57, 10.771], [9.608, 1.47, 10.954], [4.003, 5.148, 10.953], [-1.603, 8.826, 10.953], [-1.416, 3.291, 11.014], [4.85, 6.969, 11.014], [-0.756, 10.647, 11.014], [3.248, 1.825, 11.345], [-2.357, 5.503, 11.345], [3.908, 9.18, 11.345], [1.006, 9.496, 11.666], [0.347, 2.141, 11.666], [6.611, 5.818, 11.666], [-2.889, 10.723, 11.902], [8.322, 3.368, 11.902], [2.716, 7.045, 11.901], [5.754, 2.876, 12.011], [6.415, 10.23, 12.011], [0.149, 6.554, 12.01], [7.364, 0.771, 12.271], [8.024, 8.124, 12.269], [1.759, 4.448, 12.268], [5.161, 7.492, 12.792], [-1.102, 3.815, 12.791], [4.501, 0.137, 12.792]], "held_atoms": [0, 1, 2, 3, 4, 5, 6, 7, 8, 9, 10, 11, 12, 13, 14, 15, 16, 17, 18, 19, 20, 21, 22, 23, 24, 25, 26, 27, 28, 29, 30, 31, 32, 33, 34, 35, 36, 37, 38, 39, 40, 41, 42, 43, 44, 45, 46, 47], "kicked_atoms": [111, 130], "direction_of_the_kick": [0, 0, 1], "moves_of_over_0.2_Å_by_the_end_of_the_trial_at_13.84_eV": {"O 76": [0.2, -0.06, -0.09], "O 81": [-0.21, -0.16, 0.01], "O 85": [0.09, -0.61, -0.03], "O 86": [0.03, 0.49, -0.03], "O 88": [-0.62, -0.1, 0.07], "F 93": [0.18, 0.05, 0.91], "F 94": [-0.57, 0.59, -0.52], "F 95": [-0.04, -0.04, 0.54], "Hf 98": [0.15, -0.05, -0.21], "F 100": [0.13, 0.24, 0.51], "F 101": [0.17, 0.16, 0.07], "Hf 103": [0.06, 0.32, 0.25], "Hf 104": [-0.06, -0.31, 0.21], "Hf 105": [0.22, -0.16, -0.03], "O 108": [-0.09, 0.26, -0.3], "O 110": [0.17, -0.16, -0.18], "Hf 111": [-0.45, -0.22, 5.27], "F 115": [-0.33, -0.24, 0.01], "F 117": [0.15, 0.19, 0.12], "F 118": [-1.29, 0.9, 3.08], "F 120": [0.35, -0.32, 0.17], "F 121": [-0.06, -0.13, 3.82], "F 123": [0.39, 0.44, -0.41], "F 124": [-1.11, 0.77, 0.71], "F 125": [-1.1, 0.24, 0.68], "F 126": [0.3, 0.76, 0.28], "F 127": [0.18, -0.1, 0.04], "F 128": [0.2, 0.01, -0.08], "F 130": [-0.54, -2.39, 4.32]}}, "notes_on_the_results": {"doubts": ["At 13.84 eV, HfF₃ came clear with no moment, though it has an odd number of electrons when neutral. So it's probably an ion there, and the binding that remains, 2.26 eV (16% of the kick), includes the cost of making it neutral. As an ion, it may leave after a weaker kick."]}, "run_times": ["r²SCAN relaxation in VASP (132 atoms): 915 s on 32 vCPUs (AMD EPYC).", "single point in VASP (r²SCAN), 9 runs (128 to 132 atoms): 212 to 2,342 s each on 32 vCPUs (AMD EPYC, Intel Xeon).", "single points of a free atom or molecule in VASP, in several spin states (r²SCAN), 6 runs (2 to 4 atoms): 116 to 689 s each on 16 vCPUs (AMD EPYC, Intel Xeon).", "a leg of a r²SCAN trajectory in VASP, 16 runs (132 atoms): 638 to 5,336 s each on 32 vCPUs (AMD EPYC, Intel Xeon).", "single points in VASP (r²SCAN, r²SCAN+rVV10, PBEsol, RPBE), 2 runs (130 to 132 atoms): 1,341 to 1,367 s each on 32 vCPUs (AMD EPYC).", "single points of a free atom or molecule in VASP, in several spin states (r²SCAN, r²SCAN+rVV10, PBEsol, RPBE) (2 atoms): 210 s on 16 vCPUs (AMD EPYC).", "r²SCAN single point in VASP, with Bader's charges by critic2 (132 atoms): 245 s on 32 vCPUs (AMD EPYC).", "single points in VASP (r²SCAN, HSE06), 2 runs (130 to 132 atoms): 1,082 to 4,218 s each on 32 vCPUs (AMD EPYC).", "single points of a free atom or molecule in VASP, in several spin states (r²SCAN, HSE06) (2 atoms): 175 s on 16 vCPUs (AMD EPYC)."]}